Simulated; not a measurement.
{"formula": "Zr2TaFe8Al", "space_group": "R3m", "property": "plasma frequency and Fermi velocity", "method": {"name": "r²SCAN", "program": "The DFT code and BoltzTraP2 26.3.1", "known_error": "In our tests on 28 metals, its plasma frequencies missed the measured ones by 13% in the median and were mostly too high, most of all in the magnets Fe and FeSn, at 1.7 and 2.6 times the measured."}, "notes": ["BoltzTraP2 interpolated the bands from 132 irreducible k-points. The sums over the Fermi surface are at 300 K, without spin–orbit coupling. The plasma frequency is Drude's, unscreened. All electrons are taken to have one mean free path λ, which isn't calculated. Correlations that make electrons heavier are left out.", "These are the figures of the magnetic order that is given, and can change much with that order.", "The remaining notes are on the crystal's structure and ground state.", "r²SCAN puts the magnetic metals Cr, Fe and Co too low in energy beside many of their compounds, so one that has been made can seem unstable, most of all where that element is among its competing phases.", "The magnetic orders were compared without spin–orbit coupling, which is strong on Ta, and can change which is lowest.", "r²SCAN can give a metal moments that are too large, or that the real one lacks, and can choose the wrong order."], "values": {"plasma_frequency_eV": 2.98, "rms_fermi_velocity_1e5_m_per_s": 2.97, "resistivity_times_mean_free_path_1e-16_ohm_m2": 17.8, "lowest_plasma_frequency_eV": 2.82, "highest_plasma_frequency_eV": 3.06, "resistivity_times_mean_free_path_along_best_axis_1e-16_ohm_m2": 16.7, "resistivity_times_mean_free_path_along_worst_axis_1e-16_ohm_m2": 20.4, "spin_polarisation_of_current_percent": 17}, "structure": {"cell": {"a": 4.908, "c": 24.036}, "sites": [["Zr", "3a", 0, 0, 0], ["Zr", "3a", 0, 0, 0.4957], ["Ta", "3a", 0, 0, 0.6222], ["Fe", "3a", 0, 0, 0.3097], ["Fe", "3a", 0, 0, 0.8096], ["Fe", "9b", 0.1669, 0.8331, 0.8935], ["Fe", "9b", 0.168, 0.832, 0.3931], ["Al", "3a", 0, 0, 0.124]], "relaxed_in": "r²SCAN", "starting_structure": "a calculated one, made by putting other elements into a structure from the Materials Project or the Crystallography Open Database and relaxing it with the learned potential PET-OMat"}, "ground_state": {"method": "r²SCAN", "program": "dft", "energy_above_hull_meV_per_atom": 32, "magnetic_order": "ferrimagnetic"}, "notes_on_the_results": {"notes": ["The plasma frequency is 3.06 eV in the ab plane and 2.82 along c, with a root mean square of 2.98.", "The resistivity times λ is 16.7 × 10⁻¹⁶ Ω m² in the ab plane and 20.4 along c, with a harmonic mean of 17.8.", "The mean plasma frequency is 2.28 eV for the majority spin and 1.92 eV for the minority spin, which add in squares. In these sums the two spins have 0.25 and 0.28 states per eV and atom, with root-mean-square velocities of 3.31 and 2.63 × 10⁵ m/s. With one relaxation time, the current's spin polarisation is 17%, in favour of the majority spin."]}, "run_times": {"this_property": ["r²SCAN single point with band energies, 3 runs (12 atoms, 512 k-points, spin-polarised): from 26 s (bands at 58 k-points) to 47 s (bands at 320 k-points) on 16 vCPUs (AMD EPYC), summing to 1.8 min.", "BoltzTraP2, band interpolation and Boltzmann transport, 2 runs (12 atoms, 16 bands): 6 s (58 irreducible k-points) and 6 s (132 irreducible k-points) on 4 vCPUs (AMD EPYC).", "Together these used 29 vCPU-minutes."]}}